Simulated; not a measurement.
{"formula": "La4FeRu3As4O4", "space_group": "P-4m2", "property": "band gap", "method": {"name": "HSE06, without phonons or spin–orbit coupling", "program": "dft", "known_error": "In our tests HSE06 left no gap in two magnets that are measured to have one of about 1 eV or more."}, "notes": ["The calculation keeps the crystal's symmetry, so it could miss a gap that needs orbitals or charges to order, or atoms to pair.", "The remaining notes are on the crystal's structure and ground state.", "r²SCAN can give a metal moments that are too large, or that the real one lacks, and can choose the wrong order."], "structure": {"cell": {"a": 4.103, "c": 17.284}, "sites": [["La", "2g", 0, 0.5, 0.182], ["La", "2g", 0, 0.5, 0.6782], ["Fe", "1a", 0, 0, 0], ["Ru", "1b", 0.5, 0.5, 0], ["Ru", "1c", 0.5, 0.5, 0.5], ["Ru", "1d", 0, 0, 0.5], ["As", "2g", 0, 0.5, 0.4258], ["As", "2g", 0, 0.5, 0.9247], ["O", "2e", 0, 0, 0.2514], ["O", "2f", 0.5, 0.5, 0.2506]], "relaxed_in": "r²SCAN", "starting_structure": "a calculated one from the Alexandria database"}, "values": {"band_gap_eV": 0.0}, "ground_state": {"method": "r²SCAN", "program": "dft", "energy_above_hull_meV_per_atom": 20, "band_gap_eV": 0.0, "magnetic_order": "antiferromagnetic"}, "run_times": {"this_property": ["HSE06 single point with band energies, 2 runs (32 atoms, 18 k-points, bands at 6 k-points, spin-polarised): 2.6 to 3.5 min each on 32 vCPUs (Intel Xeon).", "PBEsol+U single point, 2 runs (32 atoms, 9 k-points, spin-polarised): 20 to 32 s each on 4 vCPUs (Intel Xeon).", "PBEsol+U search for the lowest filling of the orbitals (32 atoms, 9 k-points, spin-polarised, light settings): 3.3 min on 4 vCPUs (Intel Xeon).", "Together these used 3.6 vCPU-hours."]}}